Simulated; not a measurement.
{"material": "ZrO2 with Mg on 3.12% of the cation sites and compensating vacancies on 1.56% of the O sites, as a (001) film at 0% biaxial strain", "wanted": "its permittivity, stiffness and piezoelectric constants", "series": ["Fluorite oxides with 1 Mg on cation sites and 1 anion vacancy, in a cell of 32 formula units, as a (001) film at 0% strain: the host changes", "ZrO2 with 1 X on cation sites and 1 anion vacancy, in a cell of 32 formula units, as a (001) film at 0% strain: the element X changes", "ZrO2 with n Mg on cation sites and n anion vacancies, in a cell of 32 formula units, as a (001) film at 0% strain: the number n changes", "ZrO2 with 1 Mg on cation sites and 1 anion vacancy, in a cell of 32 formula units, as a (001) film: the strain changes"], "method": "Plane-wave PAW DFT in our DFT code, at 0 K, in a neutral periodic cell of 32 formula units, Zr31MgO63, with a smooth cutoff centred at 570 eV (510 in HSE06). Structures were searched with the learned potential PET-MAD, and relaxed on the forces of r²SCAN+rVV10. The cations are in one fixed quasi-random arrangement. Vacancies and guest anions are on the lowest sites that a search of each stress-free phase found. The search for the tetragonal phase leans against forms in which Hf and Zr lose their eighth bond, so such a form can lie lower. The film is a bulk cell with no surfaces, whose plane is held at this strain from the same composition's stress-free polar phase (positive is tensile). It can stretch and shear out of that plane. The other phases are clamped to that plane, each in the lowest of the orientations that fit it best. One that wasn't found may last in an orientation that fits less well. Values in r²SCAN, PBEsol and LDA are each relaxed again in that functional, on its own lattice. Gaps are between the last filled and the first empty level on four k-points that include Γ, after a search for lower electronic states, and HSE06's are on the r²SCAN+rVV10 structures. Optical permittivities and Born charges are by perturbation theory, on k-points that our DFT code refines. The ions' harmonic response, the stiffness and the Berry phases are by finite differences on the k-point (¼, ¼, ¼).", "definitions": "Permittivities are relative and at fixed strain, stiffnesses are at fixed field, and piezoelectric constants are the proper ones. All are those of one domain, with no part from moving walls, hopping defects or a change of phase. Axes 1, 2 and 3 are x, y and z, which lie along or near each cell's a, b and c. In the polar phase a is the long axis, and c points along the polarisation as counted from the fluorite structure. The tetragonal phase has a cell like the fluorite's, and its fourfold axis is that of its largest shift, which is usually a. d33f is along the normal of the film, with the plane across it clamped. A mean is a third of the trace. Stiffnesses are the slopes of the stress in the strained state, and C13 is that of σ3. The effective polar frequency is that at which one vibration with all the Born charges' strength would give the ions' part of the permittivity. The shifts are means along axis 3, for a field or a strain along it, and linearity is tested only there. Coordinations are Hoppe's effective ones.", "known_errors": ["Mean errors of r²SCAN+rVV10 against measurements at room temperature, with marks that were set beforehand: monoclinic and polar fluorites' static permittivity, 17% on 4 values (mark 25%); bulk yttria-stabilised zirconia's static permittivity, 21% on 4 values (mark 20%) and 44% on 1 change with doping, which misses; doped tetragonal and cubic films' static permittivity, 41% on 6 values (mark 25%), which misses; yttria-stabilised zirconia's optical permittivity, 9% on 1 value (mark 10%).", "For HfO2 and its alloys alone, the sizes were off by these amounts: static permittivity −31 to +145% (8 values).", "For ZrO2 and its alloys alone, the sizes were off by these amounts: static permittivity −11 to +27% (6 values); optical permittivity +9% (1 value).", "Laboratories differ by up to about half on these permittivities. Stiffnesses, piezoelectric constants, strained films and uncompensated vacancies weren't checked against measurements.", "Against denser k-meshes, in one or two doped cells, the semilocal permittivities, stiffnesses and e33 moved by 0.2% at most, and the shears' e by under 2%, but the one k-point splits tetragonal HfO2's two equal principal values by up to 6%.", "In 16 polar cells VASP, along our DFT code's patterns of shifts, differed on average by 2.9% in the ions' part of ε33, 3.7% in e33 and 0.6% in C33.", "In 3 doped hafnias, the standard deviation between two or three quasi-random arrangements was 0 to 2% in the monoclinic phase's mean static permittivity, 1 to 5% in the polar one's, 18 to 39% in the tetragonal one's and 7 to 43% in e33.", "In 5 doped zirconias, the standard deviation between two or three quasi-random arrangements was 0 to 1% in the monoclinic phase's mean static permittivity, 1 to 10% in the polar one's, 2 to 7% in the tetragonal one's and 3 to 32% in e33."], "phases": {"polar orthorhombic (Pca2₁)": {"mean_static_permittivity": {"r²SCAN+rVV10": 24.9, "r²SCAN": 25.7, "PBEsol": 26.2, "LDA": 24.5}, "static_permittivity_normal_to_the_film": {"r²SCAN+rVV10": 27.4, "r²SCAN": 28.2, "PBEsol": 28.2, "LDA": 26.5}, "static_permittivity_11_22_33": {"r²SCAN+rVV10": [21.1, 26.2, 27.4], "r²SCAN": [21.5, 27.3, 28.2], "PBEsol": [22.3, 28.1, 28.2], "LDA": [20.9, 26.1, 26.5]}, "mean_optical_permittivity": {"r²SCAN+rVV10": 4.98, "r²SCAN": 4.95, "PBEsol": 5.43, "LDA": 5.41}, "e33_C_per_m2": {"r²SCAN+rVV10": -1.47, "r²SCAN": -1.31, "PBEsol": -1.38, "LDA": -1.61}, "e31_C_per_m2": {"r²SCAN+rVV10": -1.48, "r²SCAN": -1.78, "PBEsol": -1.37, "LDA": -0.97}, "e32_C_per_m2": {"r²SCAN+rVV10": -1.83, "r²SCAN": -1.83, "PBEsol": -1.72, "LDA": -1.65}, "e15_C_per_m2": {"r²SCAN+rVV10": -0.24, "r²SCAN": -0.29, "PBEsol": -0.24, "LDA": -0.16}, "e24_C_per_m2": {"r²SCAN+rVV10": 0.71, "r²SCAN": 0.7, "PBEsol": 0.75, "LDA": 0.77}, "d33f_pm_per_V": {"r²SCAN+rVV10": -3.93, "r²SCAN": -3.5, "PBEsol": -3.83, "LDA": -4.29}, "C11_C22_C33_GPa": {"r²SCAN+rVV10": [357, 375, 374], "r²SCAN": [335, 374, 377], "PBEsol": [347, 363, 362], "LDA": [381, 382, 374]}, "C23_C13_C12_GPa": {"r²SCAN+rVV10": [124, 107, 139], "r²SCAN": [123, 98, 127], "PBEsol": [123, 109, 138], "LDA": [132, 126, 158]}, "C44_C55_C66_GPa": {"r²SCAN+rVV10": [81, 80, 115], "r²SCAN": [80, 74, 110], "PBEsol": [76, 75, 110], "LDA": [80, 84, 119]}, "gap_eV": {"r²SCAN+rVV10": 4.0, "r²SCAN": 4.06, "PBEsol": 3.59, "LDA": 3.56, "HSE06": 5.14}, "lattice_constants_A": {"r²SCAN+rVV10": [5.261, 5.059, 5.094], "r²SCAN": [5.277, 5.07, 5.107], "PBEsol": [5.248, 5.049, 5.081], "LDA": [5.203, 5.014, 5.042]}, "what_explains_them_in_r²SCAN+rVV10": {"volume_per_cation_site_A3": 33.89, "density_g_per_cm3": 5.911, "by_element": {"Mg": {"coordination": 5.5, "bond_A": 2.108, "bader_charge_e": 1.77, "mean_born_charge_e": 2.28, "shift_against_O_pm_per_MV_per_cm": 1.24, "shift_against_O_pm_per_percent_of_strain": -2.17}, "Zr": {"coordination": 6.7, "bond_A": 2.143, "bader_charge_e": 2.69, "mean_born_charge_e": 5.34, "shift_against_O_pm_per_MV_per_cm": 0.94, "shift_against_O_pm_per_percent_of_strain": -1.09}, "O": {"coordination": 3.4, "bond_A": 2.141, "bader_charge_e": -1.35, "mean_born_charge_e": -2.66}}, "mean_stress_in_the_plane_GPa": 0.0, "anions'_mean_polar_shift_A": 0.274, "vacancies'_and_guest_anions'_sites": [{"what": "anion vacancy", "bonded_sites": ["Mg", "Zr", "Zr"], "nearest_dopant_A": 2.0}], "effective_polar_frequency_per_cm": 303, "ions'_part_of_the_permittivity_33": {"linear": 22.5, "between fields of ±1 MV/cm": 22.5}, "with_the_ions_clamped": {"e33_C_per_m2": 0.62, "C33_GPa": 418}, "ions'_part_of_e33_C_per_m2": {"linear": -2.09, "between strains of ±0.5%": -2.09}}}, "tetragonal (P4₂/nmc)": {"orientation": "It has its fourfold axis in the film's plane.", "mean_static_permittivity": {"r²SCAN+rVV10": 52.0, "r²SCAN": 61.8, "PBEsol": 58.4, "LDA": 44.8}, "static_permittivity_normal_to_the_film": {"r²SCAN+rVV10": 69.0, "r²SCAN": 83.0, "PBEsol": 77.8, "LDA": 57.2}, "static_permittivity's_principal_values": {"r²SCAN+rVV10": [18.7, 65.3, 72.0], "r²SCAN": [18.6, 78.4, 88.5], "PBEsol": [20.0, 71.9, 83.2], "LDA": [20.3, 54.6, 59.6]}, "mean_optical_permittivity": {"r²SCAN+rVV10": 5.0, "r²SCAN": 4.97, "PBEsol": 5.46, "LDA": 5.46}, "gap_eV": {"r²SCAN+rVV10": 4.47, "r²SCAN": 4.51, "PBEsol": 4.01, "LDA": 3.99, "HSE06": 5.6}, "lattice_constants_A": {"r²SCAN+rVV10": [5.261, 5.059, 5.076], "r²SCAN": [5.277, 5.07, 5.089], "PBEsol": [5.248, 5.049, 5.062], "LDA": [5.203, 5.014, 5.019]}, "share_of_Hf_and_Zr_with_eight_bonds_of_those_that_vacancies_allow": {"r²SCAN+rVV10": 1.0, "r²SCAN": 1.0, "PBEsol": 1.0, "LDA": 1.0}, "what_explains_them_in_r²SCAN+rVV10": {"angles_deg": [89.9, 90.2, 90.0], "volume_per_cation_site_A3": 33.77, "density_g_per_cm3": 5.931, "by_element": {"Mg": {"coordination": 4.6, "bond_A": 2.072, "bader_charge_e": 1.77, "mean_born_charge_e": 2.31, "shift_against_O_pm_per_MV_per_cm": 4.53}, "Zr": {"coordination": 6.4, "bond_A": 2.148, "bader_charge_e": 2.69, "mean_born_charge_e": 5.39, "shift_against_O_pm_per_MV_per_cm": 2.6}, "O": {"coordination": 3.2, "bond_A": 2.146, "bader_charge_e": -1.35, "mean_born_charge_e": -2.69}}, "mean_stress_in_the_plane_GPa": 1.4, "anions'_mean_tetragonal_shift_along_a_b_c_A": [0.27, 0.01, 0.01], "vacancies'_and_guest_anions'_sites": [{"what": "anion vacancy", "bonded_sites": ["Mg", "Zr", "Zr", "Zr"], "nearest_dopant_A": 2.1}], "effective_polar_frequency_per_cm": 198, "ions'_part_of_the_permittivity_33": {"linear": 63.9, "between fields of ±1 MV/cm": 63.4}}}, "monoclinic (P2₁/c)": {"orientation": "It has its long axis (when stress-free) along the film's normal and its twofold axis in the film's plane.", "mean_static_permittivity": {"r²SCAN+rVV10": 19.3, "r²SCAN": 19.7, "PBEsol": 20.1, "LDA": 18.9}, "static_permittivity_normal_to_the_film": {"r²SCAN+rVV10": 16.3, "r²SCAN": 16.7, "PBEsol": 16.9, "LDA": 15.9}, "static_permittivity's_principal_values": {"r²SCAN+rVV10": [16.0, 20.7, 21.1], "r²SCAN": [16.4, 21.2, 21.5], "PBEsol": [16.7, 21.6, 22.1], "LDA": [15.8, 20.2, 20.9]}, "mean_optical_permittivity": {"r²SCAN+rVV10": 4.83, "r²SCAN": 4.8, "PBEsol": 5.24, "LDA": 5.23}, "gap_eV": {"r²SCAN+rVV10": 4.04, "r²SCAN": 4.09, "PBEsol": 3.62, "LDA": 3.59, "HSE06": 5.16}, "lattice_constants_A": {"r²SCAN+rVV10": [5.261, 5.059, 5.287], "r²SCAN": [5.277, 5.07, 5.314], "PBEsol": [5.248, 5.049, 5.29], "LDA": [5.203, 5.014, 5.244]}, "what_explains_them_in_r²SCAN+rVV10": {"angles_deg": [98.6, 90.0, 90.0], "volume_per_cation_site_A3": 34.78, "density_g_per_cm3": 5.76, "by_element": {"Mg": {"coordination": 5.7, "bond_A": 2.111, "bader_charge_e": 1.77, "mean_born_charge_e": 2.28, "shift_against_O_pm_per_MV_per_cm": 0.57}, "Zr": {"coordination": 6.6, "bond_A": 2.137, "bader_charge_e": 2.68, "mean_born_charge_e": 5.26, "shift_against_O_pm_per_MV_per_cm": 0.46}, "O": {"coordination": 3.4, "bond_A": 2.137, "bader_charge_e": -1.35, "mean_born_charge_e": -2.62}}, "mean_stress_in_the_plane_GPa": -0.9, "vacancies'_and_guest_anions'_sites": [{"what": "anion vacancy", "bonded_sites": ["Mg", "Zr", "Zr"], "nearest_dopant_A": 2.0}], "effective_polar_frequency_per_cm": 351, "ions'_part_of_the_permittivity_33": {"linear": 11.6, "between fields of ±1 MV/cm": 11.7}}}}, "r²SCAN+rVV10_structure_of_the_polar_phase": {"cell_A": [[10.523, 0.0, 0.0], [0.0, 10.117, 0.0], [-0.015, 0.017, 10.187]], "fractional_positions": {"Mg": "0.9699 0.9704 0.9853", "Zr": "0.9840 0.9917 0.5027; 0.0142 0.7604 0.7533; 0.0139 0.7612 0.2492; 0.9856 0.4883 0.9984; 0.9834 0.4957 0.5040; 0.0140 0.2555 0.7495; 0.0095 0.2659 0.2661; 0.7676 0.9910 0.7511; 0.7714 0.9918 0.2452; 0.7354 0.7587 0.0018; 0.7343 0.7605 0.5002; 0.7656 0.4907 0.7520; 0.7651 0.4941 0.2487; 0.7388 0.2526 0.0022; 0.7334 0.2573 0.5006; 0.4836 0.9898 0.0011; 0.4834 0.9909 0.5008; 0.5159 0.7590 0.7500; 0.5155 0.7608 0.2521; 0.4903 0.4951 0.9982; 0.4844 0.4922 0.4982; 0.5178 0.2583 0.7489; 0.5171 0.2576 0.2501; 0.2615 0.9887 0.7548; 0.2618 0.9900 0.2521; 0.2308 0.7616 0.0021; 0.2334 0.7593 0.5008; 0.2644 0.4960 0.7470; 0.2652 0.4930 0.2452; 0.2523 0.2630 0.9887; 0.2365 0.2586 0.4996", "O": "0.8619 0.8496 0.8705; 0.8835 0.8551 0.6233; 0.8662 0.8589 0.3748; 0.8780 0.8461 0.1252; 0.9347 0.5869 0.8205; 0.8158 0.5917 0.5718; 0.9322 0.5917 0.3220; 0.8156 0.5852 0.0664; 0.8676 0.3523 0.8764; 0.8834 0.3565 0.6255; 0.8650 0.3585 0.3776; 0.8896 0.3550 0.1277; 0.9329 0.0887 0.8123; 0.8152 0.0899 0.5688; 0.9346 0.0926 0.3238; 0.8369 0.0957 0.0742; 0.6139 0.8940 0.8759; 0.6334 0.8942 0.6250; 0.6157 0.8949 0.3751; 0.6330 0.8963 0.1247; 0.6813 0.6573 0.8206; 0.5654 0.6609 0.5678; 0.6827 0.6602 0.3198; 0.5665 0.6608 0.0728; 0.6179 0.3926 0.8740; 0.6343 0.3941 0.6240; 0.6153 0.3940 0.3739; 0.6387 0.3910 0.1238; 0.6819 0.1573 0.8226; 0.5663 0.1591 0.5707; 0.6848 0.1599 0.3186; 0.5687 0.1562 0.0713; 0.3653 0.8562 0.8763; 0.3822 0.8570 0.6266; 0.3659 0.8558 0.3762; 0.3829 0.8568 0.1257; 0.4337 0.5919 0.8187; 0.3168 0.5912 0.5689; 0.4316 0.5898 0.3169; 0.3148 0.5863 0.0661; 0.3711 0.3607 0.8689; 0.3851 0.3561 0.6216; 0.3638 0.3568 0.3703; 0.3914 0.3577 0.1200; 0.4276 0.0960 0.8270; 0.3153 0.0914 0.5736; 0.4313 0.0916 0.3219; 0.3064 0.0917 0.0721; 0.1151 0.8907 0.8771; 0.1325 0.8950 0.6265; 0.1153 0.8935 0.3775; 0.1329 0.8925 0.1282; 0.1826 0.6596 0.8212; 0.0675 0.6604 0.5727; 0.1843 0.6589 0.3208; 0.0703 0.6493 0.0768; 0.1200 0.3935 0.8747; 0.1353 0.3937 0.6238; 0.1149 0.3988 0.3751; 0.1343 0.3598 0.1222; 0.1785 0.1568 0.8293; 0.0665 0.1622 0.5676; 0.1782 0.1592 0.3176"}}, "run_times": ["one phase's search with PET-MAD, and its r²SCAN+rVV10 relaxations in our DFT code, 3 runs (95 atoms): 528 to 604 s each on 4 vCPUs (AMD EPYC).", "one phase's search with PET-MAD, and its r²SCAN+rVV10 relaxations in our DFT code, 3 runs (95 atoms): 597 to 859 s each on 8 vCPUs (AMD EPYC).", "one phase's r²SCAN+rVV10 relaxations in our DFT code as a clamped film, with starts and steps from PET-MAD, 3 runs (95 atoms): 312 to 437 s each on 8 vCPUs (Intel Xeon).", "r²SCAN+rVV10 relaxations and responses to fields and strains, for 3 phases, in our DFT code (95 atoms): 3,483 s on 16 vCPUs (Intel Xeon 6975P-C).", "the phases relaxed again in r²SCAN, in our DFT code, with steps from PET-MAD (95 atoms): 526 s on 8 vCPUs (Intel Xeon).", "r²SCAN relaxations and responses to fields and strains, for 3 phases, in our DFT code (95 atoms): 2,291 s on 16 vCPUs (AMD EPYC 9755).", "the phases relaxed again in PBEsol, in our DFT code, with steps from PET-MAD (95 atoms): 138 s on 8 vCPUs (AMD EPYC).", "PBEsol relaxations and responses to fields and strains, for 3 phases, in our DFT code (95 atoms): 1,385 s on 16 vCPUs (Intel Xeon).", "the phases relaxed again in LDA, in our DFT code, with steps from PET-MAD (95 atoms): 367 s on 8 vCPUs (Intel Xeon).", "LDA relaxations and responses to fields and strains, for 3 phases, in our DFT code (95 atoms): 796 s on 16 vCPUs (AMD EPYC).", "HSE06 single points in our DFT code, with a search for lower electronic states (95 atoms): 23 s on one H100."]}